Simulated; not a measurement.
{"formula": "Hf2ON2", "space_group": "I4/mmm", "property": "doping limits", "method": {"name": "r²SCAN supercells of the charged native defects, at one k-point, relaxed in VASP, given their energies by single points in our DFT code, corrected for their size, and set against HSE06's band edges", "program": "VASP 6.6.1 for the supercells' structures, with our DFT code for their energies, our DFT code for the band edges and the permittivity, and pydefect 0.10.1 for the correction", "known_error": "Where two crystals' limits differed by 0.75 eV or more, the one with the lower value had reached the higher measured carrier density in 26 of 26 p-type pairs, mostly against three oxides, and 36 of 47 n-type ones, and in wide gaps the limits can be too hopeful by 0.7 eV or more. Those tests had VASP's energies for the supercells, and not our DFT code's. The cells weren't relaxed again in our DFT code, which would usually change the energies only slightly."}, "notes": ["The limits are from vacancies of Hf, O and N; interstitial Hf, O and N; the antisites O on N, O on Hf, N on Hf, Hf on O, Hf on N and N on O. Net charges are in brackets, with any spin. With its electrons paired, each is taken at its usual charges, or, if it has none, at growing charges of both signs, up to one that is too great for it, and beyond 4 only as far as its ions' full charges lead. Unpaired electrons are tried where one of those states has a level for them. A listed state needn't be the defect's stable one anywhere in the gap, and at a high charge may include carriers that the host traps beside it. The supercell has 60 atoms, and its images lie 10.9 Å apart. There, at one mean-value k-point, away from Γ, VASP relaxed 111 defect structures with PBEsol, and then, with r²SCAN, each defect's best at each charge that it held. A relaxation stops, often at its first step in the second functional, once it is predicted to gain under 4 meV more in the first or 8 meV in the second, and that gain is counted. One that runs out of steps may have up to 50 meV left. The size correction (after Kumagai and Oba) uses a static permittivity of 6.4 to 15.0 by axis.", "A limit is the Fermi level at which the first of these native defects costs nothing, and says nothing of whether a dopant dissolves or is shallow.", "The remaining notes are on the crystal's structure and ground state.", "The gap in r²SCAN is typically 20 to 30% too narrow, by our tests."], "values": {"host_band_gap_eV": 3.02, "p_type_limit_above_valence_band_eV": 1.33, "n_type_limit_below_conduction_band_eV": -0.22, "growth_for_these_limits": "the best for each doping"}, "structure": {"cell": {"a": 3.991, "c": 10.852}, "sites": [["Hf", "4e", 0, 0, 0.179], ["O", "2a", 0, 0, 0], ["N", "4d", 0, 0.5, 0.25]], "relaxed_in": "r²SCAN", "starting_structure": "a calculated one from the Open Quantum Materials Database"}, "ground_state": {"method": "r²SCAN", "program": "our DFT code", "energy_above_hull_meV_per_atom": 46, "magnetic_order": "none"}, "notes_on_the_results": {"notes": ["Aligned by the mean electrostatic potential, HSE06's valence-band top lies 0.43 eV below r²SCAN's, and its conduction-band bottom 0.21 eV above r²SCAN's, whose gap is 2.38 eV with the supercell's settings. These values leave out spin–orbit coupling, which hardly changes the ground state's gap. HSE06 can make a gap this wide too narrow, and both limits too hopeful. In our tests the limits were up to 0.7 eV too hopeful in main-group oxides and nitrides, and the gaps fell shortest in salts, while those of titanates and a tantalate were about right. The chemical potentials are bounded by the crystal's competing phases, calculated in our DFT code with r²SCAN at 0 K, and by N₂ and O₂ at 1000 K and 1 bar, with free energies from CODATA and the NIST-JANAF tables. Any lower form of its own formula is ignored. These energies put the crystal 43 meV per atom above its competing phases of other formulas, so it is taken as level with them, which narrows the chemical potentials' range or fixes them.", "The formation energies and limits are from single points in our DFT code with r²SCAN, at the same k-point, on the structures that VASP relaxed in that functional. The elements' energies are our DFT code's too, as the chemical potentials are. The structures, the spins and the orbitals that decide which states count are VASP's. So are r²SCAN's own gap and band edges above.", "p-type limit: 1.33 eV, counted from the valence-band top into the gap. With the Fermi level there, O on N (+) costs nothing. This is with chemical potentials, counted from the elements at 0 K, of −3.00 eV for Hf, −4.28 eV for O and −1.03 eV for N, in equilibrium with N₂ gas at 1000 K and 1 bar, solid Hf₃N₄ from the Materials Project and solid Hf₃O₃N₂ from our own calculations.", "In that growth, with the Fermi level at the valence-band top, the formation energies, in the order in which the donors would pin it, are −1.33 eV for O on N (+), −1.20 eV for interstitial Hf (4+), −0.87 eV for the N vacancy (3+), −0.79 eV for interstitial Hf (3+, spin 1/2), −0.36 eV for the N vacancy (2+, spin 1/2), −0.49 eV for Hf on N (7+), −0.34 eV for Hf on N (5+), −0.36 eV for Hf on N (6+, spin 1/2), −0.17 eV for Hf on N (4+, spin 1/2), 0.77 eV for Hf on O (5+, spin 1/2), 0.98 eV for Hf on O (4+), 2.33 eV for Hf on O (6+), 1.17 eV for Hf on N (3+), 1.86 eV for Hf on O (3+, spin 1/2), 1.40 eV for the O vacancy (2+), 0.77 eV for the N vacancy (+), 2.41 eV for interstitial N (3+), 0.88 eV for the O vacancy (+, spin 1/2), 3.28 eV for interstitial N (2+, spin 1/2), 3.44 eV for Hf on O (2+, spin 1), 3.56 eV for Hf on N (2+, spin 1/2), 10.23 eV for N on Hf (3+), 3.46 eV for interstitial N (+), 8.92 eV for N on Hf (2+, spin 1/2), 5.70 eV for Hf on O (+, spin 1/2), 6.17 eV for Hf on N (+, spin 1), 15.50 eV for O on Hf (2+), 9.18 eV for N on Hf (+) and 14.96 eV for O on Hf (+, spin 1/2). Where a defect costs more at a greater charge, by these energies it never takes that charge with the Fermi level in the gap. O on N (+) has 4 Hf at 2.19 Å, where N had 4 Hf at 2.14 Å.", "n-type limit: −0.22 eV, counted from the conduction-band bottom into the gap, and so inside the band. Only with the Fermi level there would N on O (−) cost nothing. In a gap this wide, the error in that edge leaves it open whether n-type doping is hindered. This is with chemical potentials, counted from the elements at 0 K, of −2.37 eV for Hf, −4.59 eV for O and −1.50 eV for N, in equilibrium with solid Hf₃N₄ from the Materials Project, solid Hf₃O₃N₂ from our own calculations and solid Hf₇N₈ from OQMD. The limit depends on how stable solid Hf₃O₃N₂ and solid Hf₇N₈ really are, for which only a predicted structure was used.", "In that growth, with the Fermi level at the conduction-band bottom, the formation energies, in the order in which the acceptors would pin it, are 0.22 eV for N on O (−), 1.51 eV for interstitial O (2−), 3.09 eV for interstitial N (3−), 4.29 eV for the Hf vacancy (4−), 3.18 eV for interstitial N (2−, spin 1/2), 5.74 eV for the Hf vacancy (3−, spin 1/2), 10.04 eV for N on Hf (5−), 8.20 eV for O on Hf (4−), 9.10 eV for N on Hf (4−, spin 1/2), 2.80 eV for interstitial N (−), 9.02 eV for N on Hf (3−, spin 1), 3.06 eV for interstitial O (−, spin 1/2), 9.43 eV for O on Hf (3−, spin 1/2), 8.67 eV for Hf on O (2−), 9.45 eV for N on Hf (2−, spin 1/2), 11.51 eV for O on Hf (2−), 8.07 eV for Hf on O (−, spin 1/2), 8.30 eV for Hf on N (−), 10.01 eV for N on Hf (−) and 13.41 eV for O on Hf (−, spin 1/2). Where a defect costs more at a greater charge, by these energies it never takes that charge with the Fermi level in the gap. For Hf on N (3−) there is only a rough estimate from PBEsol, by which it would pin the Fermi level later. N on O (−) has 2 Hf at 1.93 Å, where O had 2 Hf at 1.94 Å.", "O on Hf (4+) and O on Hf (3+) are left out, since each doesn't hold that charge here, and takes electrons from the valence band or from distant atoms. The N vacancy (3−), the N vacancy (−), the N vacancy (2−), O on Hf (6−), O on Hf (5−), N on Hf (7−), N on Hf (6−), Hf on O (4−) and Hf on O (3−) are left out, since each doesn't hold that charge here, and gives electrons to the conduction band or to distant atoms. Whether a defect holds a charge was tested only in PBEsol or r²SCAN, so a state that is left out might be held with the Fermi level between r²SCAN's band edge and HSE06's. The n-type limit lies beyond r²SCAN's own band edge, so such a state could pin the Fermi level sooner. A hole or an electron in a wide orbital that is made of a band's own states is taken to move with that band's edge from r²SCAN to HSE06. The formation energies above include that change, which is 0.86 eV for O on Hf (2+), 0.43 eV for O on Hf (+, spin 1/2) and 0.86 eV for N on Hf (3+).", "The remaining notes are on the crystal's structure and ground state.", "The crystal's relaxation began in space group C2/m with 5 atoms in the primitive cell, and ended within 0.03 Å of the higher symmetry of space group I4/mmm.", "The crystal lies 46 meV per atom above another structure of this formula, one from the Materials Project in space group P1."]}, "run_times": {"this_property": ["Our DFT code, r²SCAN single point, 52 runs: from 4 s (5 atoms, 128 k-points) to 2.8 min (60 atoms, 1 k-point, spin-polarised, charged cell) on 4 vCPUs, summing to 54 min.", "Our DFT code, HSE06 single point with band energies (5 atoms, 128 k-points, bands at 5 k-points): 42 s on 16 vCPUs (AMD EPYC).", "Our DFT code, r²SCAN single point with band energies (5 atoms, 243 k-points, bands at 4 k-points): 5 s on 4 vCPUs (AMD EPYC).", "Our DFT code, r²SCAN DFPT Γ-point phonons, permittivity and Born charges with their ground state (5 atoms, 192 k-points, 768-point k-mesh for the field's response in a reduced basis, 2,160-point k-mesh for the sum of the electric susceptibility): 2.3 min on 16 vCPUs (AMD EPYC).", "pydefect, finite-size charge corrections, 163 runs: 2 to 4 s each on 4 vCPUs, summing to 6.3 min.", "Its runs, timed or not, include those on the perfect crystal, and any on an element, but not those behind its hull of competing phases."]}}